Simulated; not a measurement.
{"material": "amorphous Be₀.₈Ti₀.₂O₁.₂ on monolayer MoS₂", "family": "amorphous insulators on monolayer channels", "design": {"channel": "MoS2", "host": "Be", "guest": "Ti", "share": 0.2, "nitrogen": 0}, "what": "one cell of amorphous Be₀.₈Ti₀.₂O₁.₂", "formula": "Be48Ti12O72", "method": "Quenched from the melt with the learned potential PET-MAD, which also gave the vibrations, and relaxed with its cell in r²SCAN (our DFT code). The gap with vibrations is from one snapshot, so its difference from the gap at rest is noisy. A gap is at Γ. It passes over one filled level for every 20 anions, and up to as many empty ones that are spread over fewer than ten atoms. The optical permittivity is from r²SCAN in VASP.", "check_against_measurements": {"summary": "This method failed its check, against 20 barriers for holes by photoemission on MoS₂ and WS₂ of one or more layers. A change of insulator was 1.31 eV off (root mean square), where 0.5 was allowed and predicting no change gives 1.28. The values were 1.0 eV off, and the worst, one each of TiO₂ and ZnO, 2.5 eV. Three changes of channel on silica were 0.95 eV off, against 0.57. Six conduction edges by internal photoemission were from 0.4 eV too low to 1.4 eV too high. These figures are from before hydrogen was tethered to the anions in the melt. The channel's gap, which the barrier for electrons subtracts, is unchecked, as are the density, the permittivity and the bonds.", "properties": {}}, "caveats": ["By our own rule, a cell is partly crystallised if its cations' strongest Bragg peak is over half a perfect crystal's. Glassy ones have 0.15 to 0.4 of it, and some lie between.", "The hybrid's gaps of these glasses can miss those of real films by about 2 eV either way. Silica's is 9.9 eV against a measured 8.9 (Afanas'ev and Stesmans, 2000)."], "quench_ps": 14.7, "partly_crystallised": false, "density_g_cm3": 2.745, "optical_permittivity_zz": 3.26, "gap_ev": {"r2scan": 3.61, "hse06": 4.965, "dielectric_dependent_pbe0": 6.345, "dielectric_dependent_pbe0_with_vibrations": 5.831}, "cations": {"Be": {"anions_around": 3.521, "median_bond_angstrom": 1.599}, "Ti": {"anions_around": 5.167, "median_bond_angstrom": 1.893}}, "largest_force_left_ev_angstrom": 0.031, "structure_from_learned_potential": {"lattice_angstrom": [[10.945, 0.0, 0.0], [0.0, 10.945, 0.0], [0.0, 0.0, 10.945]], "sites_fractional": [["Be", 0.07, 0.3852, 0.1544], ["Be", 0.634, 0.3193, 0.2922], ["Be", 0.9092, 0.4517, 0.3277], ["O", 0.0801, 0.6592, 0.087], ["O", 0.1353, 0.1601, 0.4146], ["Be", 0.7727, 0.5003, 0.916], ["Be", 0.9745, 0.7568, 0.6669], ["Be", 0.9013, 0.5224, 0.7234], ["Be", 0.6052, 0.9993, 0.6173], ["O", 0.9384, 0.0924, 0.6757], ["O", 0.3018, 0.8878, 0.7558], ["Be", 0.3628, 0.1133, 0.5591], ["O", 0.8235, 0.2752, 0.5906], ["O", 0.4614, 0.2783, 0.7505], ["O", 0.6655, 0.4473, 0.5564], ["O", 0.9436, 0.3333, 0.3962], ["O", 0.3588, 0.0454, 0.4258], ["O", 0.2196, 0.6773, 0.4858], ["Be", 0.5777, 0.4876, 0.4543], ["Ti", 0.6747, 0.2233, 0.0715], ["Be", 0.7467, 0.9773, 0.9552], ["O", 0.2384, 0.6208, 0.8872], ["Be", 0.7105, 0.3193, 0.5227], ["O", 0.7945, 0.6817, 0.1763], ["O", 0.4652, 0.0545, 0.6598], ["Be", 0.4595, 0.3389, 0.8832], ["Ti", 0.2057, 0.64, 0.2343], ["O", 0.1047, 0.7628, 0.2995], ["O", 0.5185, 0.8786, 0.0715], ["Ti", 0.1825, 0.2503, 0.9429], ["O", 0.8716, 0.6621, 0.721], ["Ti", 0.391, 0.6176, 0.8254], ["O", 0.588, 0.2676, 0.9282], ["Be", 0.2692, 0.4215, 0.2966], ["Ti", 0.9298, 0.6015, 0.1103], ["Ti", 0.5585, 0.153, 0.7963], ["Be", 0.6985, 0.1137, 0.4163], ["Be", 0.4019, 0.9828, 0.7707], ["O", 0.0802, 0.2965, 0.6054], ["O", 0.1668, 0.8463, 0.9562], ["Be", 0.15, 0.6029, 0.7648], ["Be", 0.0229, 0.4628, 0.9205], ["O", 0.8621, 0.0374, 0.904], ["O", 0.4704, 0.5608, 0.5114], ["Be", 0.2665, 0.0443, 0.1197], ["Be", 0.5137, 0.8195, 0.1979], ["O", 0.219, 0.5031, 0.6634], ["O", 0.1872, 0.0914, 0.014], ["O", 0.167, 0.8941, 0.486], ["Be", 0.4849, 0.5378, 0.246], ["Be", 0.8167, 0.156, 0.6546], ["Be", 0.9366, 0.9893, 0.7835], ["O", 0.7761, 0.4626, 0.7823], ["Be", 0.9423, 0.3415, 0.5425], ["Ti", 0.5393, 0.7151, 0.5795], ["Be", 0.1973, 0.2783, 0.4981], ["O", 0.6755, 0.542, 0.0136], ["Be", 0.1945, 0.7177, 0.0042], ["O", 0.4677, 0.8936, 0.3016], ["O", 0.0138, 0.2464, 0.1845], ["Be", 0.9384, 0.6011, 0.5013], ["O", 0.4237, 0.8437, 0.5334], ["O", 0.0295, 0.2125, 0.8668], ["Be", 0.5055, 0.0165, 0.0422], ["O", 0.5817, 0.4583, 0.3169], ["O", 0.0403, 0.4966, 0.7878], ["Be", 0.6829, 0.5058, 0.6843], ["O", 0.8071, 0.8451, 0.3534], ["O", 0.0853, 0.9862, 0.8105], ["Be", 0.8794, 0.3066, 0.1409], ["Be", 0.0996, 0.7673, 0.4471], ["O", 0.4025, 0.0815, 0.1418], ["Be", 0.335, 0.2743, 0.6923], ["Be", 0.8199, 0.7056, 0.3211], ["O", 0.2278, 0.4084, 0.4351], ["O", 0.4483, 0.5033, 0.0934], ["O", 0.3768, 0.6777, 0.6749], ["Ti", 0.3003, 0.5372, 0.5163], ["O", 0.2174, 0.0696, 0.6141], ["O", 0.6479, 0.244, 0.4204], ["O", 0.3294, 0.2528, 0.558], ["O", 0.7576, 0.2942, 0.2105], ["Be", 0.5401, 0.5272, 0.979], ["O", 0.3473, 0.5571, 0.303], ["O", 0.4801, 0.4792, 0.8574], ["O", 0.6305, 0.6402, 0.7082], ["O", 0.6603, 0.0583, 0.0408], ["O", 0.3259, 0.3198, 0.2099], ["O", 0.2341, 0.9617, 0.2246], ["Be", 0.1327, 0.9796, 0.9449], ["Be", 0.4187, 0.2144, 0.1911], ["O", 0.8789, 0.5836, 0.373], ["O", 0.9857, 0.7298, 0.5244], ["Be", 0.5716, 0.807, 0.9671], ["Be", 0.4305, 0.6533, 0.086], ["Be", 0.6888, 0.8615, 0.4269], ["O", 0.4885, 0.689, 0.9479], ["O", 0.6363, 0.7328, 0.4516], ["O", 0.9297, 0.4487, 0.1821], ["Be", 0.4696, 0.9428, 0.434], ["Be", 0.0863, 0.4358, 0.6579], ["O", 0.4733, 0.0336, 0.8873], ["O", 0.6232, 0.9904, 0.4659], ["O", 0.8374, 0.2611, 0.0087], ["O", 0.6997, 0.8422, 0.9124], ["O", 0.6289, 0.8616, 0.6633], ["Ti", 0.749, 0.7808, 0.7538], ["O", 0.0049, 0.9915, 0.283], ["Ti", 0.9901, 0.1718, 0.3323], ["Ti", 0.2701, 0.816, 0.5994], ["O", 0.8843, 0.872, 0.7202], ["Be", 0.1146, 0.9057, 0.2679], ["Be", 0.8806, 0.9622, 0.3375], ["O", 0.1195, 0.7452, 0.7208], ["O", 0.2332, 0.2388, 0.7843], ["Be", 0.6718, 0.6274, 0.1304], ["O", 0.9042, 0.535, 0.9644], ["O", 0.9577, 0.4856, 0.5849], ["Be", 0.9085, 0.1701, 0.9279], ["O", 0.2999, 0.7024, 0.1106], ["Be", 0.2044, 0.0362, 0.4706], ["Be", 0.3623, 0.9886, 0.2825], ["Be", 0.3661, 0.3874, 0.0917], ["O", 0.1514, 0.4793, 0.2282], ["O", 0.5508, 0.2534, 0.1849], ["Be", 0.1655, 0.8552, 0.8096], ["O", 0.6871, 0.1029, 0.6955], ["O", 0.1024, 0.3892, 0.0107], ["O", 0.3462, 0.3151, 0.9733], ["O", 0.5447, 0.6758, 0.1852], ["O", 0.8329, 0.089, 0.3797], ["Ti", 0.0967, 0.1437, 0.7051]]}, "structure_after_r2scan": {"lattice_angstrom": [[10.79, 0.093, 0.273], [0.093, 10.939, -0.008], [0.273, -0.008, 11.073]], "sites_fractional": [["Be", 0.0646, 0.383, 0.1542], ["Be", 0.6299, 0.3152, 0.2937], ["Be", 0.9127, 0.4536, 0.3308], ["O", 0.067, 0.6623, 0.0963], ["O", 0.138, 0.1605, 0.4176], ["Be", 0.7734, 0.5001, 0.916], ["Be", 0.9796, 0.7574, 0.6702], ["Be", 0.9044, 0.5249, 0.7267], ["Be", 0.6052, 0.9984, 0.6122], ["O", 0.9418, 0.098, 0.68], ["O", 0.3021, 0.8899, 0.7549], ["Be", 0.3648, 0.1159, 0.5583], ["O", 0.8219, 0.2768, 0.5901], ["O", 0.4666, 0.2807, 0.7475], ["O", 0.6672, 0.4514, 0.5522], ["O", 0.9477, 0.3356, 0.3985], ["O", 0.3615, 0.0475, 0.4247], ["O", 0.2279, 0.6821, 0.4965], ["Be", 0.5823, 0.4903, 0.4492], ["Ti", 0.6715, 0.2195, 0.0725], ["Be", 0.7424, 0.9754, 0.9544], ["O", 0.2329, 0.6183, 0.8856], ["Be", 0.7095, 0.3199, 0.522], ["O", 0.7781, 0.672, 0.1887], ["O", 0.4654, 0.0552, 0.6572], ["Be", 0.4651, 0.3384, 0.88], ["Ti", 0.1941, 0.6372, 0.2293], ["O", 0.1142, 0.7647, 0.3096], ["O", 0.5087, 0.8764, 0.068], ["Ti", 0.1852, 0.2491, 0.9436], ["O", 0.8787, 0.6655, 0.7338], ["Ti", 0.3927, 0.6162, 0.8273], ["O", 0.5896, 0.2597, 0.9246], ["Be", 0.2553, 0.4198, 0.2952], ["Ti", 0.9162, 0.5963, 0.1157], ["Ti", 0.5599, 0.1511, 0.793], ["Be", 0.6992, 0.1164, 0.4183], ["Be", 0.4026, 0.9832, 0.7685], ["O", 0.0814, 0.298, 0.6084], ["O", 0.1587, 0.844, 0.9555], ["Be", 0.1523, 0.6024, 0.7632], ["Be", 0.0245, 0.4623, 0.9209], ["O", 0.8575, 0.0392, 0.903], ["O", 0.4714, 0.5676, 0.5036], ["Be", 0.2678, 0.0428, 0.1185], ["Be", 0.5102, 0.819, 0.1938], ["O", 0.2251, 0.5046, 0.6589], ["O", 0.1902, 0.0877, 0.0131], ["O", 0.1699, 0.8969, 0.4931], ["Be", 0.4768, 0.5349, 0.2458], ["Be", 0.8188, 0.1558, 0.6501], ["Be", 0.9373, 0.9919, 0.7829], ["O", 0.7767, 0.4648, 0.782], ["Be", 0.9439, 0.3446, 0.5443], ["Ti", 0.5496, 0.7159, 0.5757], ["Be", 0.1994, 0.2785, 0.5001], ["O", 0.6728, 0.5387, 0.0162], ["Be", 0.1845, 0.7157, 0.004], ["O", 0.4793, 0.8998, 0.2984], ["O", 0.0151, 0.2436, 0.1841], ["Be", 0.9409, 0.6024, 0.5017], ["O", 0.4313, 0.8423, 0.5277], ["O", 0.0309, 0.2126, 0.8721], ["Be", 0.5035, 0.0157, 0.0413], ["O", 0.5813, 0.4597, 0.3127], ["O", 0.0426, 0.4945, 0.7878], ["Be", 0.6881, 0.5051, 0.6807], ["O", 0.8145, 0.8489, 0.348], ["O", 0.0851, 0.9875, 0.8131], ["Be", 0.8769, 0.2982, 0.1445], ["Be", 0.106, 0.7692, 0.4551], ["O", 0.4028, 0.0857, 0.1383], ["Be", 0.3412, 0.2792, 0.6896], ["Be", 0.7955, 0.7025, 0.3389], ["O", 0.2219, 0.4066, 0.4341], ["O", 0.4419, 0.5011, 0.0912], ["O", 0.3935, 0.6851, 0.6838], ["Ti", 0.3022, 0.5343, 0.506], ["O", 0.2214, 0.0736, 0.6147], ["O", 0.6437, 0.246, 0.4248], ["O", 0.3349, 0.2573, 0.5569], ["O", 0.7545, 0.2722, 0.2141], ["Be", 0.5392, 0.5255, 0.9773], ["O", 0.3354, 0.5551, 0.3019], ["O", 0.488, 0.4779, 0.8561], ["O", 0.6406, 0.6426, 0.6986], ["O", 0.6538, 0.0549, 0.0427], ["O", 0.3135, 0.3195, 0.2051], ["O", 0.2432, 0.9585, 0.2245], ["Be", 0.1312, 0.9797, 0.9455], ["Be", 0.4125, 0.2171, 0.1888], ["O", 0.8811, 0.5847, 0.3776], ["O", 0.9884, 0.7286, 0.5297], ["Be", 0.5652, 0.806, 0.9628], ["Be", 0.4243, 0.6513, 0.085], ["Be", 0.6933, 0.8654, 0.4215], ["O", 0.4869, 0.6863, 0.9472], ["O", 0.6567, 0.7263, 0.4404], ["O", 0.9173, 0.4424, 0.1851], ["Be", 0.4745, 0.946, 0.4307], ["Be", 0.0901, 0.4368, 0.6574], ["O", 0.4732, 0.031, 0.8826], ["O", 0.6236, 0.9919, 0.4627], ["O", 0.8354, 0.2627, 0.011], ["O", 0.6951, 0.8447, 0.906], ["O", 0.6311, 0.8602, 0.6542], ["Ti", 0.752, 0.7848, 0.7492], ["O", 0.0131, 0.9945, 0.283], ["Ti", 0.9946, 0.1726, 0.335], ["Ti", 0.2744, 0.8185, 0.6004], ["O", 0.8876, 0.877, 0.7162], ["Be", 0.1223, 0.9052, 0.2711], ["Be", 0.8873, 0.9647, 0.3402], ["O", 0.1228, 0.7457, 0.7217], ["O", 0.2365, 0.2418, 0.7838], ["Be", 0.6613, 0.6191, 0.1352], ["O", 0.9027, 0.5325, 0.9676], ["O", 0.96, 0.4885, 0.5873], ["Be", 0.9057, 0.1697, 0.9284], ["O", 0.2899, 0.6988, 0.1047], ["Be", 0.2069, 0.0388, 0.4741], ["Be", 0.3682, 0.9916, 0.2818], ["Be", 0.3594, 0.3868, 0.0882], ["O", 0.136, 0.4773, 0.233], ["O", 0.5444, 0.2598, 0.1863], ["Be", 0.164, 0.8544, 0.8107], ["O", 0.6895, 0.0972, 0.6877], ["O", 0.1026, 0.3905, 0.0114], ["O", 0.3471, 0.3142, 0.9707], ["O", 0.531, 0.6739, 0.1836], ["O", 0.8393, 0.0911, 0.3908], ["Ti", 0.099, 0.1481, 0.7108]]}, "run_times": ["r²SCAN and HSE06 on the channel in our DFT code, 2 runs (3 to 12 atoms): 8 to 30 s each on 16 vCPUs (AMD EPYC, Intel Xeon).", "melt, quench and vibrations of the glass with PET-MAD, 6 runs (132 atoms): 2,782 to 10,249 s each on 4 vCPUs (AMD EPYC).", "r²SCAN relaxation of the glass in our DFT code, 6 runs (132 atoms): 163 to 365 s each on 16 vCPUs (AMD EPYC, Intel Xeon).", "levels of the glass in our DFT code, once with HSE06 and twice with dielectric-dependent PBE0, 6 runs (132 atoms): 193 to 381 s each on 16 vCPUs (AMD EPYC).", "melt and quench of the film with PET-MAD, 16 runs (166 atoms): 1,348 to 3,224 s each on 4 vCPUs (AMD EPYC, Intel Xeon).", "relaxation of the sheet on the film with PET-MAD and D3, 16 runs (202 atoms): 436 to 1,002 s each on 4 vCPUs (AMD EPYC, Intel Xeon).", "r²SCAN+rVV10 relaxation of the stack in our DFT code, 16 runs (202 atoms): 57 to 118 s each on 16 vCPUs (AMD EPYC, Intel Xeon)."]}